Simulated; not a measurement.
{"material": "amorphous SiO₂/largely crystalline HfO₂ with an oxide layer of 75% Al and 25% Sr", "family": "dipole layers between amorphous silica and largely crystalline hafnia", "design": {"dopant": "Al", "codopant": "Sr", "share": 25}, "added_cations_1e14_per_cm2": {"Al": 5.44, "Sr": 1.81}, "method": "Learned potentials made this structure. NEP89 quenched the two films, and PET-MAD relaxed them, and then, with every mass set to 25 u, melted the middle of the stack at 5000 K, held it at 3200 K for 4.5 ps, cooled it to 1400 K in 9 ps and then to 100 K, and relaxed it. r²SCAN at 500 eV (PAW, Γ point, dipole correction) then relaxed it for up to 12 steps, towards 0.12 eV/Å. Atoms tagged 0 stayed where the potentials put them, and those tagged 2 moved as one body. The undoped stacks' and crystalline oxides' values were calculated beforehand in the DFT code, with the same PAW files. A threshold shift is the vacuum step of a blank, which is the same stack with a layer of HfO₂, less this stack's.", "check_against_measurements": "This method missed its check: for six elements, differences between mean shifts were 0.32 V off, where 0.25 was allowed and predicting no change gives 0.44. That supports a large change's direction, and not its size. The other quantities are unchecked. Measured with Al alone, in other stacks: +40 mV for each 10¹⁴/cm² (Suarez-Segovia et al., IEEE Electron Device Letters), and +0.12 V for 0.56 nm of its oxide (Zheng et al., IEEE Transactions on Electron Devices, 2022). Measured with Sr alone, in other stacks: the most negative of five caps of unknown dose (Kirsch et al., Applied Physics Letters, 2008), whose shifts were 0.25 to 0.6 V in size (Sivasubramani et al., VLSI Symposium 2007).", "limits": "There is no silicon channel, gate metal or fixed charge, and the layer was put at the interface by hand. The potentials have no explicit long-range electrostatics. PET-MAD's energies favour large dipoles more than r²SCAN's do, so it probably exaggerates differences between layers. The slab's free faces can set its gap. The melt's height is fixed by an assumed volume for each oxide, which the added thickness mostly repeats.", "note": "This is one small glass. Its step scatters from glass to glass by 0.6 to 1.2 V, depending on the layer, so only the mean of many is a prediction. A state's shares are as the DFT code divides it among the atoms, and another division would give other shares.", "zero_of_the_shifts": "The blank only adds HfO₂ to HfO₂, which should shift nothing, yet its vacuum step lies 0.26 ± 0.05 V from that of the stack with no layer, for an unknown cause. So the zero of these shifts is unsure by about that much, and those from the blank were mostly more negative than the measured ones. This layer's mean shift is negative from the blank and positive from the stack with no layer, so the calculation doesn't show which way it moves a threshold.", "threshold_shift_of_all_cells_V": {"mean": -0.218, "standard_error": 0.081, "cells": 128, "mean_from_the_stack_with_no_layer": 0.046}, "r2SCAN": {"vacuum_step_hafnia_less_silica_eV": -2.006, "slab_gap_eV": 3.393, "highest_filled_state_shares": {"O": 0.94, "Si": 0.03, "Hf": 0.0, "Al": 0.0, "Sr": 0.02}, "lowest_empty_state_shares": {"O": 0.39, "Si": 0.0, "Hf": 0.61, "Al": 0.0, "Sr": 0.0}, "threshold_shift_V": 0.361, "largest_force_left_eV_per_angstrom": 0.092, "dopants": {"Al": {"effective_coordination_number": 3.94, "oxygen_bond_angstrom": 1.759, "share_of_its_oxygens_on_Si": 0.41, "share_of_its_oxygens_on_Hf": 0.59}, "Sr": {"effective_coordination_number": 5.51, "oxygen_bond_angstrom": 2.57, "share_of_its_oxygens_on_Si": 0.75, "share_of_its_oxygens_on_Hf": 0.17}}, "Si_O_Si_bridges": 41, "oxygens_on_one_Si": 14, "O_O_bonds": 0}, "structure_from_the_learned_potentials": {"cell_angstrom": [10.5, 10.5, 29.0], "elements": "O O O O O O Si Si Si O O O Si O Si Si Si Si O O O O O Si O O O Si O O Si O O O Si O O O Si O O Si O O O O O Si Si O Si O O O O O Si O O Si O Si O Si Si Si O O Si O O O O Hf Hf O Hf Hf O O Hf O O O Hf O O O O O O O Hf O Hf O O O O O Hf Hf O O O Hf Hf Hf O Hf O Hf O O O Hf O Hf O O O O O Hf O O O O O Hf O O Hf O Hf O O O Hf O O Hf Hf O Al O O Al Al Al O O O O Al O Sr Al O O Sr O O", "tags": "1100110000001101000110000111010110110110110000010000101110000101010101111222211212222121212221212122212221121111211212122121111222121111111122121111111111111111111", "positions_angstrom": [[10.483, 5.69, 12.636], [3.543, 5.246, 10.662], [2.245, 6.961, 6.121], [9.739, 0.756, 5.334], [1.109, 1.789, 11.593], [7.878, 10.147, 9.404], [4.377, 3.445, 6.902], [8.325, 4.834, 6.683], [2.793, 5.748, 7.049], [3.972, 4.904, 6.27], [1.731, 2.239, 8.972], [9.006, 8.667, 5.662], [4.371, 9.231, 11.432], [4.81, 8.864, 12.934], [6.05, 4.673, 8.91], [9.278, 10.457, 10.198], [5.438, 9.182, 6.739], [8.047, 7.608, 6.459], [8.058, 1.578, 7.105], [3.804, 2.743, 11.741], [3.985, 7.908, 10.565], [2.16, 9.079, 7.872], [0.265, 2.458, 6.911], [9.608, 6.411, 8.694], [4.755, 3.789, 8.463], [6.902, 3.825, 9.99], [9.437, 6.641, 15.022], [8.906, 9.51, 13.231], [3.973, 8.956, 6.063], [8.393, 4.428, 12.018], [6.451, 1.424, 6.983], [7.099, 2.279, 12.294], [3.258, 4.975, 13.16], [10.213, 9.863, 7.541], [9.732, 5.042, 11.351], [0.095, 3.892, 10.572], [1.187, 9.284, 5.464], [5.659, 6.133, 9.471], [4.051, 4.329, 11.911], [9.506, 5.06, 7.795], [9.377, 6.164, 10.257], [2.463, 2.131, 15.039], [5.422, 9.258, 8.382], [1.712, 4.614, 7.521], [3.032, 2.526, 6.789], [6.487, 8.022, 6.332], [5.645, 2.652, 6.271], [4.1, 6.5, 9.793], [9.346, 2.083, 6.245], [3.34, 6.514, 8.362], [2.411, 8.58, 6.336], [6.914, 4.845, 7.53], [3.217, 10.339, 11.448], [8.411, 7.38, 8.068], [0.099, 9.505, 9.913], [9.261, 0.119, 14.299], [0.575, 2.36, 10.188], [0.404, 7.352, 8.465], [8.251, 6.157, 5.746], [1.647, 2.975, 7.543], [6.047, 0.08, 6.179], [10.418, 6.929, 13.738], [5.942, 1.275, 8.516], [6.96, 3.708, 11.618], [10.173, 9.781, 5.92], [6.252, 10.339, 9.309], [8.738, 3.546, 5.761], [5.65, 10.097, 10.789], [0.667, 8.96, 8.485], [5.66, 4.534, 12.163], [10.001, 8.293, 13.031], [1.402, 6.876, 14.39], [8.864, 3.296, 15.524], [2.07, 4.361, 22.133], [9.067, 4.354, 22.139], [0.318, 0.219, 21.842], [0.323, 6.944, 23.235], [7.304, 8.489, 19.139], [5.644, 9.371, 20.095], [7.321, 5.47, 21.855], [5.438, 0.055, 17.134], [7.321, 0.22, 21.848], [5.572, 5.8, 23.666], [0.302, 2.941, 21.651], [3.819, 1.691, 23.234], [6.701, 6.537, 18.848], [2.068, 0.551, 23.652], [3.7, 3.793, 17.9], [5.567, 2.989, 23.619], [0.844, 6.875, 18.368], [2.078, 8.244, 23.598], [3.837, 8.193, 21.646], [0.314, 1.692, 23.234], [8.494, 5.113, 17.512], [3.828, 6.946, 23.234], [0.627, 10.004, 17.984], [9.074, 8.241, 23.612], [7.233, 10.426, 18.209], [2.074, 5.804, 23.658], [2.062, 2.991, 23.601], [5.574, 9.606, 22.13], [0.19, 8.671, 19.265], [9.07, 0.546, 23.659], [3.823, 0.22, 21.84], [5.578, 8.242, 23.609], [7.336, 1.369, 19.592], [3.854, 2.753, 19.606], [5.573, 4.355, 22.142], [6.061, 4.57, 16.616], [9.783, 6.464, 16.935], [1.994, 4.286, 19.861], [5.326, 6.555, 16.995], [5.565, 0.546, 23.657], [3.55, 3.365, 15.247], [5.842, 7.123, 15.272], [7.317, 1.692, 23.241], [5.548, 4.152, 20.049], [9.069, 9.605, 22.132], [5.25, 1.469, 19.2], [9.076, 5.799, 23.663], [3.827, 2.942, 21.653], [8.984, 7.931, 18.006], [3.825, 5.468, 21.85], [2.321, 5.442, 18.194], [3.579, 10.071, 17.975], [0.874, 5.019, 16.53], [7.434, 2.953, 18.328], [9.061, 2.989, 23.617], [7.315, 2.939, 21.656], [2.072, 9.61, 22.126], [8.947, 9.342, 20.071], [0.32, 5.467, 21.849], [3.91, 8.614, 19.407], [2.08, 9.156, 20.025], [0.221, 2.719, 19.57], [9.217, 4.323, 20.049], [8.98, 10.347, 11.778], [0.151, 2.738, 17.662], [2.357, 5.217, 14.825], [7.446, 8.872, 13.418], [0.317, 8.192, 21.649], [7.326, 6.946, 23.241], [7.383, 4.739, 19.385], [7.327, 8.19, 21.651], [4.746, 3.373, 16.526], [5.614, 1.895, 16.319], [2.332, 1.325, 16.392], [2.033, 0.507, 17.894], [5.962, 8.514, 14.227], [7.664, 3.722, 16.698], [5.622, 9.872, 15.341], [1.122, 3.109, 14.761], [2.102, 1.656, 19.306], [9.732, 1.5, 9.84], [2.727, 1.378, 12.033], [9.243, 1.495, 19.893], [9.433, 2.117, 13.21], [0.0, 3.432, 16.125], [2.888, 1.248, 13.791], [3.447, 5.916, 16.354], [5.544, 0.969, 13.466], [5.571, 8.455, 17.763], [3.738, 6.738, 18.739]]}, "structure_after_r2SCAN": {"cell_angstrom": [10.5, 10.5, 29.0], "elements": "O O O O O O Si Si Si O O O Si O Si Si Si Si O O O O O Si O O O Si O O Si O O O Si O O O Si O O Si O O O O O Si Si O Si O O O O O Si O O Si O Si O Si Si Si O O Si O O O O Hf Hf O Hf Hf O O Hf O O O Hf O O O O O O O Hf O Hf O O O O O Hf Hf O O O Hf Hf Hf O Hf O Hf O O O Hf O Hf O O O O O Hf O O O O O Hf O O Hf O Hf O O O Hf O O Hf Hf O Al O O Al Al Al O O O O Al O Sr Al O O Sr O O", "tags": "1100110000001101000110000111010110110110110000010000101110000101010101111222211212222121212221212122212221121111211212122121111222121111111122121111111111111111111", "positions_angstrom": [[10.553, 5.657, 12.602], [3.574, 5.218, 10.637], [2.245, 6.961, 6.121], [9.739, 0.756, 5.334], [1.167, 1.766, 11.586], [7.889, 10.151, 9.399], [4.377, 3.445, 6.902], [8.325, 4.834, 6.683], [2.793, 5.748, 7.049], [3.972, 4.904, 6.27], [1.731, 2.239, 8.972], [9.006, 8.667, 5.662], [4.401, 9.198, 11.402], [4.872, 8.822, 12.895], [6.05, 4.673, 8.91], [9.284, 10.438, 10.202], [5.438, 9.182, 6.739], [8.047, 7.608, 6.459], [8.058, 1.578, 7.105], [3.862, 2.694, 11.641], [4.001, 7.879, 10.551], [2.16, 9.079, 7.872], [0.265, 2.458, 6.911], [9.608, 6.411, 8.694], [4.755, 3.789, 8.463], [6.918, 3.824, 9.98], [9.5, 6.509, 14.98], [8.97, 9.427, 13.23], [3.973, 8.956, 6.063], [8.426, 4.406, 12.016], [6.451, 1.424, 6.983], [7.134, 2.248, 12.258], [3.272, 4.862, 13.112], [10.213, 9.863, 7.541], [9.758, 5.022, 11.34], [0.119, 3.87, 10.572], [1.187, 9.284, 5.464], [5.676, 6.135, 9.466], [4.094, 4.273, 11.858], [9.506, 5.06, 7.795], [9.385, 6.148, 10.256], [2.602, 1.992, 14.976], [5.422, 9.258, 8.382], [1.712, 4.614, 7.521], [3.032, 2.526, 6.789], [6.487, 8.022, 6.332], [5.645, 2.652, 6.271], [4.116, 6.481, 9.777], [9.346, 2.083, 6.245], [3.34, 6.514, 8.362], [2.411, 8.58, 6.336], [6.914, 4.845, 7.53], [3.225, 10.278, 11.382], [8.411, 7.38, 8.068], [0.112, 9.505, 9.911], [9.254, 0.058, 14.298], [0.6, 2.343, 10.196], [0.404, 7.352, 8.465], [8.251, 6.157, 5.746], [1.647, 2.975, 7.543], [6.047, 0.08, 6.179], [10.508, 6.857, 13.732], [5.942, 1.275, 8.516], [6.995, 3.688, 11.602], [10.173, 9.781, 5.92], [6.26, 10.339, 9.299], [8.738, 3.546, 5.761], [5.676, 10.087, 10.785], [0.667, 8.96, 8.485], [5.69, 4.502, 12.157], [10.136, 8.264, 13.077], [1.468, 6.754, 14.437], [9.002, 3.147, 15.446], [2.261, 4.087, 22.061], [9.258, 4.08, 22.067], [0.51, -0.055, 21.77], [0.515, 6.67, 23.163], [7.495, 8.289, 19.043], [5.827, 9.14, 20.025], [7.513, 5.196, 21.782], [5.61, -0.122, 17.08], [7.513, -0.054, 21.776], [5.764, 5.526, 23.594], [0.494, 2.667, 21.578], [4.011, 1.417, 23.162], [6.879, 6.345, 18.798], [2.26, 0.277, 23.58], [3.872, 3.606, 17.836], [5.758, 2.715, 23.547], [1.012, 6.671, 18.295], [2.27, 7.97, 23.526], [4.029, 7.919, 21.574], [0.506, 1.418, 23.162], [8.65, 4.933, 17.447], [4.02, 6.672, 23.162], [0.817, 9.79, 17.897], [9.265, 7.967, 23.54], [7.409, 10.24, 18.146], [2.266, 5.53, 23.586], [2.253, 2.717, 23.528], [5.765, 9.332, 22.058], [0.381, 8.464, 19.176], [9.261, 0.272, 23.587], [4.014, -0.054, 21.768], [5.77, 7.968, 23.537], [7.525, 1.187, 19.515], [4.04, 2.541, 19.523], [5.764, 4.081, 22.07], [6.212, 4.404, 16.551], [9.947, 6.272, 16.861], [2.179, 4.059, 19.801], [5.453, 6.384, 16.896], [5.756, 0.272, 23.585], [3.674, 3.235, 15.19], [5.888, 6.964, 15.163], [7.509, 1.418, 23.169], [5.746, 3.9, 19.977], [9.26, 9.331, 22.06], [5.414, 1.25, 19.094], [9.268, 5.525, 23.591], [4.019, 2.668, 21.581], [9.159, 7.732, 17.924], [4.017, 5.194, 21.777], [2.484, 5.245, 18.144], [3.75, 9.857, 17.895], [1.004, 4.8, 16.489], [7.601, 2.76, 18.246], [9.252, 2.715, 23.545], [7.507, 2.665, 21.584], [2.263, 9.336, 22.054], [9.136, 9.101, 20.002], [0.511, 5.193, 21.776], [4.095, 8.404, 19.33], [2.265, 8.925, 19.957], [0.404, 2.478, 19.489], [9.391, 4.079, 19.978], [9.005, 10.276, 11.781], [0.277, 2.518, 17.593], [2.428, 5.075, 14.795], [7.546, 8.696, 13.369], [0.509, 7.918, 21.577], [7.517, 6.672, 23.169], [7.563, 4.553, 19.315], [7.519, 7.916, 21.579], [4.89, 3.21, 16.444], [5.738, 1.727, 16.245], [2.502, 1.154, 16.313], [2.218, 0.296, 17.795], [6.042, 8.381, 14.148], [7.808, 3.551, 16.626], [5.754, 9.714, 15.287], [1.246, 2.936, 14.7], [2.289, 1.436, 19.208], [9.743, 1.489, 9.892], [2.8, 1.332, 11.962], [9.432, 1.251, 19.814], [9.472, 2.03, 13.132], [0.129, 3.222, 16.066], [3.039, 1.149, 13.706], [3.566, 5.749, 16.299], [5.647, 0.863, 13.444], [5.745, 8.26, 17.684], [3.906, 6.529, 18.679]]}, "run_times": ["melt and quench of 2 cells with the learned potential PET-MAD, 64 runs (163 atoms): 3,071 to 5,896 s each on 4 vCPUs (AMD EPYC, Intel Xeon).", "r²SCAN relaxation, 128 runs (163 atoms): 116 to 960 s each on 16 vCPUs (AMD EPYC, Intel Xeon).", "HSE06 single point, 4 runs (163 atoms): 497 to 855 s each on 16 vCPUs (AMD EPYC, Intel Xeon)."]}